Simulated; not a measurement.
{"formula": "Ac4RhIr2", "space_group": "C2/m", "property": "plasma frequency and Fermi velocity", "method": {"name": "r²SCAN", "program": "The DFT code and BoltzTraP2 26.3.1", "known_error": "In our tests on 28 metals, its plasma frequencies missed the measured ones by 13% in the median and were mostly too high, most of all in the magnets Fe and FeSn, at 1.7 and 2.6 times the measured."}, "notes": ["BoltzTraP2 interpolated the bands from 770 irreducible k-points. The sums over the Fermi surface are at 300 K, without spin–orbit coupling. The plasma frequency is Drude's, unscreened. All electrons are taken to have one mean free path λ, which isn't calculated. Correlations that make electrons heavier are left out."], "values": {"plasma_frequency_eV": 3.59, "rms_fermi_velocity_1e5_m_per_s": 5.5, "resistivity_times_mean_free_path_1e-16_ohm_m2": 21.7, "lowest_plasma_frequency_eV": 3.26, "highest_plasma_frequency_eV": 3.76, "resistivity_times_mean_free_path_along_best_axis_1e-16_ohm_m2": 19.8, "resistivity_times_mean_free_path_along_worst_axis_1e-16_ohm_m2": 25.7}, "structure": {"cell": {"a": 15.002, "b": 4.491, "c": 7.632, "beta": 120.46}, "sites": [["Ac", "4i", 0.1349, 0, 0.7993], ["Ac", "4i", 0.3739, 0, 0.706], ["Rh", "2a", 0, 0, 0], ["Ir", "4i", 0.2409, 0, 0.2399]], "relaxed_in": "r²SCAN", "starting_structure": "a calculated one from the Alexandria database"}, "ground_state": {"method": "r²SCAN", "program": "dft", "energy_above_hull_meV_per_atom": 6, "magnetic_order": "none"}, "notes_on_the_results": {"notes": ["The plasma frequency is 3.76 eV at 11° from the normal to the ab plane, 3.72 along b and 3.26 at 11° from a, with a root mean square of 3.59. On their own k-mesh, these sums have 0.52 states per eV and atom at the Fermi level.", "The resistivity times λ is 19.8 × 10⁻¹⁶ Ω m² at 2° from the normal to the ab plane, 20.4 along b and 25.7 at 2° from a, with a harmonic mean of 21.7."]}, "run_times": {"this_property": ["r²SCAN single point with band energies, 5 runs (7 atoms, 225 k-points): from 27 s (bands at 257 k-points) to 49 s (bands at 320 k-points) on 16 vCPUs (Intel Xeon), summing to 3.0 min.", "BoltzTraP2, band interpolation and Boltzmann transport, 3 runs (7 atoms, 4 bands): from 5 s (95 irreducible k-points) to 5 s (770 irreducible k-points) on 4 vCPUs (AMD EPYC), summing to 15 s.", "Together these used 49 vCPU-minutes."]}}